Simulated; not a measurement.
{"formula": "Sr3Pd2Zn9", "space_group": "Immm", "property": "plasma frequency and Fermi velocity", "method": {"name": "r²SCAN", "program": "The DFT code and BoltzTraP2 26.3.1", "known_error": "In our tests on 28 metals, its plasma frequencies missed the measured ones by 13% in the median and were mostly too high, most of all in the magnets Fe and FeSn, at 1.7 and 2.6 times the measured."}, "notes": ["BoltzTraP2 interpolated the bands from 2349 irreducible k-points. The sums over the Fermi surface are at 300 K, without spin–orbit coupling. The plasma frequency is Drude's, unscreened. All electrons are taken to have one mean free path λ, which isn't calculated. Correlations that make electrons heavier are left out."], "structure": {"cell": {"a": 4.414, "b": 9.396, "c": 13.275}, "sites": [["Sr", "2a", 0, 0, 0], ["Sr", "4i", 0, 0, 0.3019], ["Pd", "4h", 0, 0.1973, 0.5], ["Zn", "2d", 0.5, 0, 0.5], ["Zn", "8l", 0, 0.2853, 0.1185], ["Zn", "8l", 0, 0.349, 0.3359]], "relaxed_in": "r²SCAN", "starting_structure": "a calculated one from the Alexandria database"}, "values": {"plasma_frequency_eV": 4.35, "rms_fermi_velocity_1e5_m_per_s": 5.59, "resistivity_times_mean_free_path_1e-16_ohm_m2": 15.7, "lowest_plasma_frequency_eV": 3.64, "highest_plasma_frequency_eV": 5.14, "resistivity_times_mean_free_path_along_best_axis_1e-16_ohm_m2": 11.2, "resistivity_times_mean_free_path_along_worst_axis_1e-16_ohm_m2": 22.9}, "ground_state": {"method": "r²SCAN", "program": "dft", "energy_above_hull_meV_per_atom": 50, "magnetic_order": "none"}, "notes_on_the_results": {"notes": ["The plasma frequency is 5.14 eV along a, 4.14 along c and 3.64 along b, with a root mean square of 4.35. On their own k-mesh, these sums have 0.46 states per eV and atom at the Fermi level.", "The resistivity times λ is 11.2 × 10⁻¹⁶ Ω m² along a, 17.2 along c and 22.9 along b, with a harmonic mean of 15.7."]}, "run_times": {"this_property": ["r²SCAN single point with band energies, 10 runs (14 atoms, 189 k-points): from 13 s (bands at 54 k-points) to 60 s (bands at 1,175 k-points) on 16 vCPUs, summing to 6.7 min.", "BoltzTraP2, band interpolation and Boltzmann transport, 5 runs (14 atoms, 8 bands): from 3 s (54 irreducible k-points) to 33 s (2,349 irreducible k-points) on 4 vCPUs (Intel Xeon), summing to 64 s.", "Together these used 1.8 vCPU-hours."]}}